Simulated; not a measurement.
{"formula": "YbSb2S4", "space_group": "Pnma", "property": "magnetic ground state among collinear orders", "method": {"name": "r²SCAN", "program": "dft", "known_error": "On compounds of Ce, Yb and the actinides in our tests, it told rightly whether a magnet has a net moment or is an antiferromagnet in 29 of 41, and gave moments to 30 of 43 that have no magnetic order. Its competing phases and elements may have used any of our builds. Put on one zero, their energies agreed within 0.13 meV per atom in nine of ten, but about one magnetic run in fifty ended in another state."}, "notes": ["The moments are spins alone, and a site's is that within a sphere whose radius is about 0.4 of its atom's shortest bond.", "The values with spin–orbit coupling rest on a further run, with no atom moved and the spins started along c. All the others leave it out.", "r²SCAN binds trivalent Yb too weakly, by about 0.6 eV for each Yb atom beyond its usual error, and divalent YbCl₂ by 0.4, in our tests against measurement. It also puts Yb's filled 4f levels too high, which narrows the gap of a compound of divalent Yb or closes it."], "caution": "Some of these results are doubtful; see the notes after them.", "structure": {"cell": {"a": 12.37, "b": 3.718, "c": 14.744}, "sites": [["Yb", "4c", 0.224, 0.25, 0.1492], ["Sb", "4c", 0.3588, 0.25, 0.4447], ["Sb", "4c", 0.4498, 0.25, 0.8748], ["S", "4c", 0.1838, 0.25, 0.5267], ["S", "4c", 0.2785, 0.25, 0.7909], ["S", "4c", 0.4366, 0.25, 0.5959], ["S", "4c", 0.4564, 0.25, 0.2116]], "relaxed_in": "r²SCAN", "starting_structure": "a calculated one from the Materials Project"}, "values": {"magnetic_order": "antiferromagnetic", "kind_of_order_is_decided_in_this_method": false, "net_moment_μB_per_formula_unit": 0.0, "site_moments_μB": {"Yb": [0.49, -0.49]}, "with_spin_orbit": {"sizes_of_spin_moments_μB": {"Yb": 0.39}}, "without_it_on_the_same_k_points": {"sizes_of_spin_moments_μB": {"Yb": 0.49}}, "list_of_orders": [{"order": "the ground state's order (spins opposed in none of the Yb–Yb pairs at 3.72 Å, all at 6.86 Å and none at 7.32 Å)", "energy_meV_per_magnetic_atom": -1.2}, {"order": "spins opposed in all of the Yb–Yb pairs at 3.72 Å, none at 6.86 Å and half at 7.32 Å", "energy_meV_per_magnetic_atom": -1.1}, {"order": "spins opposed in all of the Yb–Yb pairs at 3.72 Å, all at 6.86 Å and half at 7.32 Å", "energy_meV_per_magnetic_atom": -1.0}, {"order": "spins opposed in none of the Yb–Yb pairs at 3.72 Å, half at 6.86 Å and none at 7.32 Å", "energy_meV_per_magnetic_atom": -0.6}, {"order": "parallel spins", "energy_meV_per_magnetic_atom": 0}]}, "ground_state": {"method": "r²SCAN", "program": "dft", "energy_above_hull_meV_per_atom": 64}, "notes_on_the_results": {"notes": ["By their coarse meshes of k-points, the list's energies can be several meV off.", "The crystal's relaxation moved far from the starting structure.", "The magnetic order is undecided, since the lowest states are too close to rank with confidence. One of them has a net moment of 0.6 μB per formula unit, and the values are for another. Spins are parallel out to 3.72 Å, and opposed in all of the Yb–Yb pairs at 6.86 Å and in none at 7.32 Å. The spins form (001) layers 3.0 to 4.4 Å apart, two up and two down. Only some starts reach its moments, and DFT often gives such a metal moments that the real one lacks, so this one's may not be real.", "This is the lowest state found from 18 collinear starts. The list's distances and energies, per Yb, are from rougher runs with fewer k-points, on one structure close to the final one. With the two compared states relaxed and with the full k-points, this state lies 1.6 meV per Yb below parallel spins. The list leaves out further states, from −0.2 up.", "With an open 4f shell on Yb, the crystal may really have a gap: in our tests r²SCAN left none in NaYbS₂, to which HSE06 gave 2.2 eV."]}}